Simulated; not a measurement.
{"formula": "Cd3As2", "space_group": "I4_1/acd", "property": "relaxed structure and ground state", "method": {"name": "vdW-DF-cx", "program": "VASP 6.6.1", "in_general": "The crystal is relaxed with density functional theory in VASP, a plane-wave PAW code, using vdW-DF-cx, a nonlocal van der Waals functional, with spin. DFT starts from a learned potential's guess (PET-MAD or PET-OMat) where that lies near the starting structure, and from the starting structure too where the guess goes far. A few collinear magnetic orders are tried wherever a moment survives, and the relaxation keeps the starting symmetry unless such an order lowers it. All this is at 0 K, for perfectly ordered crystals, without zero-point energy, spin–orbit coupling or a Hubbard U. VASP gives the energies, forces and stresses, and our own optimiser moves the atoms and the cell, with the stress corrected for the finite cutoff."}, "values": {"volume_Å3_per_atom": 25.4, "density_g_per_cm3": 6.37, "formation_energy_eV_per_atom": -0.031, "band_gap_eV": 0.0, "magnetic_order": "none"}, "structure": {"origin_choice": 2, "cell": {"a": 12.628, "c": 25.486}, "sites": [["Cd", "32g", 0.1107, 0.1335, 0.3242], ["Cd", "32g", 0.117, 0.1078, 0.062], ["Cd", "32g", 0.1179, 0.1137, 0.6996], ["As", "16d", 0, 0.25, 0.2551], ["As", "16e", 0.2388, 0, 0.25], ["As", "32g", 0.0102, 0.0076, 0.6272]], "relaxed_in": "vdW-DF-cx", "starting_structure": "a measured one from the Crystallography Open Database", "before_relaxation": {"space_group": "I4_1/acd", "origin_choice": 2, "cell": {"a": 12.633, "c": 25.427}, "sites": [["Cd", "32g", 0.1078, 0.1383, 0.3225], ["Cd", "32g", 0.1188, 0.1061, 0.0625], ["Cd", "32g", 0.1196, 0.1105, 0.6975], ["As", "16d", 0, 0.25, 0.2507], ["As", "16e", 0.2392, 0, 0.25], ["As", "32g", 0.0079, 0.004, 0.6268]]}}, "measured": ["Measured at 100 K: a = 12.633 Å and c = 25.427 Å (Ali et al., Inorganic Chemistry, 2014; COD 4337945). The relaxed volume is 0.1% larger. In the measured cell, the relaxed fractional coordinates put every atom within 0.12 Å of its measured place."], "notes_on_the_results": {"notes": ["Relaxed Cd₃As₂: space group I4_1/acd, 80 atoms in the primitive cell, 25.40 Å³ per atom, 6.37 g/cm³", "Neighbours: Cd1 has 4 As at 2.65 to 3.01 Å and 3 Cd (1 at 3.40 and 2 at 3.49 Å) [CdAs₄ tetrahedron, uneven bonds, angles 100 to 120°]. Cd2 has 4 As at 2.61 to 2.93 Å and 5 Cd at 3.23 to 3.49 Å [CdAs₄ tetrahedron, uneven bonds, angles 100 to 123°]. Cd3 has 4 As at 2.64 to 2.97 Å and 2 Cd at 3.23 and 3.31 Å [CdAs₄ tetrahedron, uneven bonds, angles 95 to 118°]. As1 has 6 Cd (2 at 2.68, 2 at 2.69 and 2 at 2.89 Å). As2 has 6 Cd (2 at 2.61, 2 at 2.64 and 2 at 3.01 Å). As3 has 6 Cd at 2.63 to 2.97 Å.", "Formation energy: −0.031 eV per atom, from hcp Cd (space group P6_3/mmc) and grey As (space group R-3m).", "Magnetism: no moments. No lower state came from starting with parallel spins.", "Band gap (vdW-DF-cx): none, or under 0.05 eV, as the valence and conduction bands touch or nearly do. The density of states at the Fermi level, averaged over about 0.1 eV, is under 0.02 per eV per atom."]}, "run_times": {"this_calculation": ["The learned potential PET-MAD, first guess at the structure, which DFT may not use (80 atoms): 16 s on 4 vCPUs (AMD EPYC).", "VASP, vdW-DF-cx single point, 4 runs (80 atoms): from 25 min (16 k-points, light settings) to 2.9 h (32 k-points) on 32 vCPUs (AMD EPYC), summing to 4.9 h.", "The learned potential PET-OMat, finite-difference Hessian to precondition DFT's relaxation (80 atoms): 12 s on 4 vCPUs (Intel Xeon).", "VASP, vdW-DF-cx relaxation (80 atoms, 16 k-points, 4 steps): 2.1 h on 32 vCPUs (AMD EPYC).", "VASP, vdW-DF-cx single point with band energies, unfinished (80 atoms, 32 k-points): 5.2 h on 32 vCPUs (AMD EPYC).", "VASP, check of an input that wasn't run, unfinished: 1 s on 32 vCPUs (AMD EPYC).", "VASP, vdW-DF-cx single point with band energies (80 atoms, 32 k-points, bands at 39 k-points): 3.2 h on 32 vCPUs (AMD EPYC).", "Together these used 492 vCPU-hours."]}}